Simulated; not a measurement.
{"formula": "In7AlP8", "space_group": "F-43m", "property": "self-trapping of a carrier as a small polaron", "of": {"carrier": "hole"}, "method": {"name": "r²SCAN+rVV10 supercell at one k-point, searched from several distortions in PBEsol, with the carrier's self-interaction avoided by taking its energy from an orbital of the distorted, neutral cell and its forces from a run with a twentieth of it", "program": "VASP 6.6.1, with our DFT code for the permittivities", "known_error": "In 34 cases in oxides and halides, of which only three were free holes, it agreed with measurement on whether a carrier traps itself."}, "notes": ["A starting distortion around a single atom was calculated for P and In, and for no other element.", "Only a few of the crystal's bonds and sites were distorted, so a trap elsewhere isn't ruled out.", "The remaining notes are on the crystal's structure and ground state.", "The gap in r²SCAN+rVV10 is typically 20 to 30% too narrow, by our tests."], "values": {"trapping_energy_eV": 0.0}, "structure": {"cell": {"a": 11.663}, "sites": [["In", "4a", 0, 0, 0], ["In", "24g", 0.0006, 0.25, 0.25], ["Al", "4b", 0.5, 0.5, 0.5], ["P", "16e", 0.3806, 0.3806, 0.3806], ["P", "16e", 0.875, 0.875, 0.875]], "relaxed_in": "r²SCAN+rVV10", "starting_structure": "an ordered model of a disordered alloy, made by putting other elements into a structure from the Materials Project or the Crystallography Open Database and relaxing it with the learned potential PET-OMat"}, "ground_state": {"method": "r²SCAN+rVV10", "program": "our DFT code", "energy_above_hull_meV_per_atom": 9, "magnetic_order": "none"}, "notes_on_the_results": {"notes": ["The supercell has 64 atoms, and its images lie 11.7 Å apart. In that cell, at one mean-value k-point, away from Γ, VASP relaxed four starting distortions with PBEsol, in which none bound the hole, and then the likeliest of them with r²SCAN+rVV10. In r²SCAN+rVV10, at that k-point, the undistorted cell's highest filled orbital is 73% on P and 27% on In, counting only what lies within spheres about the atoms.", "No self-trapped hole was found. From the likeliest starting structure it spread too far to count as localised in both functionals, even when the forces that it exerts on the atoms were artificially increased. So the trapping energy is given as 0. A large polaron, wider than the cell, isn't ruled out."]}, "run_times": {"this_property": ["Our DFT code, r²SCAN single point, 2 runs (16 atoms): 6 s (3×3×3 k-mesh) and 10 s (5×5×5 k-mesh) on 4 vCPUs (AMD EPYC).", "Our DFT code, r²SCAN single point with band energies, 2 runs (16 atoms, 3×3×3 k-mesh): 11 s (bands at 2 k-points) and 14 s (bands at 22 k-points) on 4 vCPUs (AMD EPYC).", "Our DFT code, r²SCAN DFPT Γ-point phonons, permittivity and Born charges with their ground state (16 atoms, 4×4×4 k-mesh, 4×4×4 k-mesh for the density and further k-points of its own for the field's response): 74 s on 16 vCPUs (AMD EPYC)."]}}